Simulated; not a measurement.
{"material": "amorphous SiO₂/largely crystalline HfO₂ with an oxide layer of 75% Mg and 25% V", "family": "dipole layers between amorphous silica and largely crystalline hafnia", "design": {"dopant": "V", "codopant": "Mg", "share": 75}, "added_cations_1e14_per_cm2": {"Mg": 5.44, "V": 1.81}, "method": "Learned potentials made this structure. NEP89 quenched the two films, and PET-MAD relaxed them, and then, with every mass set to 25 u, melted the middle of the stack at 5000 K, held it at 3200 K for 4.5 ps, cooled it to 1400 K in 9 ps and then to 100 K, and relaxed it. r²SCAN at 500 eV (PAW, Γ point, dipole correction) then relaxed it for up to 12 steps, towards 0.12 eV/Å. Atoms tagged 0 stayed where the potentials put them, and those tagged 2 moved as one body. The undoped stacks' and crystalline oxides' values were calculated beforehand in the DFT code, with the same PAW files. A threshold shift is the vacuum step of a blank, which is the same stack with a layer of HfO₂, less this stack's.", "check_against_measurements": "This method missed its check: for six elements, differences between mean shifts were 0.32 V off, where 0.25 was allowed and predicting no change gives 0.44. That supports a large change's direction, and not its size. The other quantities are unchecked. No measured shift was compared for V.", "limits": "There is no silicon channel, gate metal or fixed charge, and the layer was put at the interface by hand. The potentials have no explicit long-range electrostatics. PET-MAD's energies favour large dipoles more than r²SCAN's do, so it probably exaggerates differences between layers. The slab's free faces can set its gap. The melt's height is fixed by an assumed volume for each oxide, which the added thickness mostly repeats.", "note": "This is one small glass. Its step scatters from glass to glass by 0.6 to 1.2 V, depending on the layer, so only the mean of many is a prediction. A state's shares are as the DFT code divides it among the atoms, and another division would give other shares.", "zero_of_the_shifts": "The blank only adds HfO₂ to HfO₂, which should shift nothing, yet its vacuum step lies 0.26 ± 0.05 V from that of the stack with no layer, for an unknown cause. So the zero of these shifts is unsure by about that much, and those from the blank were mostly more negative than the measured ones.", "threshold_shift_of_all_cells_V": {"mean": -0.298, "standard_error": 0.081, "cells": 127, "mean_from_the_stack_with_no_layer": -0.029}, "r2SCAN": {"vacuum_step_hafnia_less_silica_eV": -0.895, "slab_gap_eV": 1.671, "highest_filled_state_shares": {"Si": 0.0, "O": 0.94, "Hf": 0.06, "V": 0.0, "Mg": 0.0}, "lowest_empty_state_shares": {"Si": 0.0, "O": 0.25, "Hf": 0.02, "V": 0.72, "Mg": 0.0}, "threshold_shift_V": -1.08, "largest_force_left_eV_per_angstrom": 0.117, "dopants": {"Mg": {"effective_coordination_number": 4.34, "oxygen_bond_angstrom": 2.036, "share_of_its_oxygens_on_Si": 0.55, "share_of_its_oxygens_on_Hf": 0.64}, "V": {"effective_coordination_number": 3.95, "oxygen_bond_angstrom": 1.736, "share_of_its_oxygens_on_Si": 0.22, "share_of_its_oxygens_on_Hf": 0.67}}, "Si_O_Si_bridges": 41, "oxygens_on_one_Si": 14, "O_O_bonds": 0}, "structure_from_the_learned_potentials": {"cell_angstrom": [10.5, 10.5, 29.0], "elements": "Si Si O O O Si O Si Si O O Si O O Si O O O O O O Si O O Si Si Si Si O O O Si O O O O Si O Si O O O O O Si O O O Si O O Si O Si O O Si O O O Si O Si O O O O O Si O Si O O O O Hf O Hf O Hf O O Hf O Hf Hf O O Hf O O O Hf O Hf O Hf O O O Hf O Hf O Hf Hf O Hf O O O O O O O O O O O O Hf O O O O Hf Hf O O Hf O O O Hf Hf Hf O Hf O O Hf O O O O V Mg O O Mg O O O O Mg O O Mg Mg O O V Mg", "tags": "0110110001000111101101101011110110011101111111001001001110100000110001002121111122221222211212122111112211122121112121212212121212222122211122111111111111111111111", "positions_angstrom": [[5.265, 9.789, 6.473], [7.584, 5.744, 9.512], [2.074, 3.726, 15.954], [4.364, 3.748, 6.878], [8.626, 5.269, 10.635], [2.217, 1.449, 14.102], [2.082, 4.79, 7.528], [4.171, 7.804, 8.486], [0.012, 1.104, 7.2], [4.092, 9.69, 12.004], [4.382, 6.175, 8.206], [0.307, 8.926, 6.208], [2.952, 1.602, 7.683], [5.654, 3.532, 15.976], [8.644, 9.381, 11.321], [7.352, 4.226, 18.019], [3.337, 4.076, 13.011], [5.263, 8.869, 7.85], [9.594, 2.983, 11.311], [8.746, 0.484, 11.147], [6.665, 4.502, 8.998], [3.746, 8.12, 11.639], [1.804, 2.922, 9.427], [0.81, 10.486, 6.312], [8.368, 1.991, 11.66], [8.231, 9.89, 6.445], [9.382, 8.957, 14.394], [6.532, 7.454, 11.711], [3.818, 1.677, 14.467], [2.118, 0.684, 12.675], [0.596, 0.721, 8.698], [7.516, 0.279, 16.242], [6.028, 6.813, 15.221], [3.448, 6.298, 5.837], [4.139, 8.991, 5.547], [7.063, 8.991, 11.551], [3.35, 0.564, 11.643], [7.082, 2.455, 10.765], [2.056, 1.378, 9.016], [5.35, 8.8, 17.132], [9.215, 8.48, 10.067], [0.392, 8.895, 14.907], [6.585, 6.786, 10.252], [2.424, 7.56, 12.348], [10.051, 4.45, 10.644], [4.468, 1.734, 11.946], [1.498, 8.148, 5.417], [10.365, 4.466, 9.005], [7.418, 6.612, 14.449], [6.758, 9.815, 5.786], [2.825, 8.132, 7.628], [6.05, 3.317, 9.884], [8.307, 6.558, 8.298], [2.994, 7.885, 6.02], [3.835, 8.028, 10.032], [2.843, 0.544, 10.134], [4.6, 3.404, 12.323], [8.932, 0.849, 6.837], [9.346, 9.07, 12.777], [9.318, 9.075, 5.519], [3.603, 5.219, 7.098], [0.397, 2.699, 7.089], [4.455, 2.186, 7.484], [5.073, 0.924, 6.647], [5.011, 4.047, 10.912], [0.736, 5.097, 11.42], [5.297, 2.321, 8.883], [10.45, 8.149, 7.627], [1.056, 3.74, 8.198], [5.023, 7.353, 12.259], [9.045, 8.014, 8.456], [8.076, 9.159, 7.878], [2.091, 5.696, 23.523], [0.327, 4.398, 17.966], [9.087, 5.696, 23.52], [7.357, 3.298, 14.908], [3.56, 8.97, 15.089], [3.737, 5.905, 19.393], [2.041, 9.774, 19.975], [9.203, 3.141, 17.894], [9.08, 2.886, 23.579], [2.086, 0.445, 23.529], [0.338, 1.737, 23.157], [0.342, 0.484, 21.574], [0.441, 5.762, 19.493], [9.093, 9.575, 22.06], [9.092, 0.447, 23.531], [0.337, 3.21, 21.771], [3.839, 6.986, 23.155], [3.75, 1.885, 17.393], [5.51, 4.585, 19.843], [5.588, 8.135, 23.582], [7.226, 5.706, 19.458], [5.584, 0.445, 23.516], [2.039, 3.185, 18.02], [7.346, 0.478, 21.573], [2.09, 4.323, 22.052], [9.502, 3.434, 15.67], [3.8, 4.453, 17.915], [2.111, 4.493, 19.807], [3.946, 0.237, 16.092], [3.14, 6.214, 14.777], [9.084, 4.321, 22.054], [7.325, 5.732, 21.573], [1.84, 8.457, 18.461], [3.74, 0.672, 19.39], [6.083, 0.374, 15.385], [5.582, 4.325, 22.056], [2.091, 2.888, 23.58], [0.333, 9.788, 17.864], [2.089, 8.138, 23.581], [0.107, 7.298, 18.322], [9.079, 4.941, 19.874], [0.375, 1.869, 17.474], [7.343, 8.456, 21.77], [7.897, 5.117, 14.731], [5.584, 5.693, 23.534], [9.334, 9.738, 19.982], [3.827, 0.476, 21.568], [9.258, 2.082, 19.485], [5.589, 9.567, 22.052], [5.581, 2.886, 23.58], [3.212, 9.939, 17.785], [3.84, 8.452, 21.762], [1.95, 0.564, 15.426], [3.834, 1.736, 23.149], [5.45, 3.281, 18.043], [3.836, 3.2, 21.755], [5.376, 1.802, 19.31], [7.338, 6.985, 23.157], [0.342, 8.456, 21.76], [0.343, 5.733, 21.568], [7.331, 3.206, 21.761], [0.158, 0.658, 19.475], [0.342, 6.989, 23.151], [2.09, 9.574, 22.054], [3.843, 5.729, 21.571], [4.255, 7.302, 15.903], [2.08, 1.808, 19.507], [8.463, 7.753, 14.957], [7.334, 1.739, 23.151], [9.094, 8.136, 23.583], [7.728, 7.497, 18.655], [7.807, 1.863, 16.604], [7.602, 9.821, 17.544], [0.588, 3.821, 15.032], [3.886, 4.126, 15.003], [5.771, 3.329, 13.446], [5.466, 7.037, 19.168], [5.745, 1.247, 13.527], [0.595, 5.228, 14.219], [8.824, 10.323, 15.265], [2.115, 7.039, 19.904], [7.399, 6.722, 12.836], [0.246, 0.219, 16.205], [5.483, 9.607, 19.706], [1.017, 2.53, 13.907], [2.024, 5.54, 12.703], [9.201, 8.724, 18.343], [7.846, 1.93, 13.247], [3.214, 7.094, 17.648], [6.218, 8.61, 18.532], [2.002, 8.102, 14.18]]}, "structure_after_r2SCAN": {"cell_angstrom": [10.5, 10.5, 29.0], "elements": "Si Si O O O Si O Si Si O O Si O O Si O O O O O O Si O O Si Si Si Si O O O Si O O O O Si O Si O O O O O Si O O O Si O O Si O Si O O Si O O O Si O Si O O O O O Si O Si O O O O Hf O Hf O Hf O O Hf O Hf Hf O O Hf O O O Hf O Hf O Hf O O O Hf O Hf O Hf Hf O Hf O O O O O O O O O O O O Hf O O O O Hf Hf O O Hf O O O Hf Hf Hf O Hf O O Hf O O O O V Mg O O Mg O O O O Mg O O Mg Mg O O V Mg", "tags": "0110110001000111101101101011110110011101111111001001001110100000110001002121111122221222211212122111112211122121112121212212121212222122211122111111111111111111111", "positions_angstrom": [[5.265, 9.789, 6.473], [7.591, 5.738, 9.506], [2.154, 3.624, 15.868], [4.364, 3.748, 6.878], [8.626, 5.25, 10.631], [2.254, 1.406, 14.009], [2.082, 4.79, 7.528], [4.171, 7.804, 8.486], [0.012, 1.104, 7.2], [4.098, 9.659, 11.991], [4.382, 6.175, 8.206], [0.307, 8.926, 6.208], [2.952, 1.602, 7.683], [5.711, 3.433, 15.881], [8.656, 9.366, 11.291], [7.424, 4.118, 17.882], [3.352, 3.97, 12.968], [5.263, 8.869, 7.85], [9.627, 2.952, 11.26], [8.768, 0.458, 11.072], [6.665, 4.502, 8.998], [3.759, 8.087, 11.633], [1.808, 2.919, 9.429], [0.81, 10.486, 6.312], [8.404, 1.959, 11.598], [8.231, 9.89, 6.445], [9.425, 8.866, 14.328], [6.547, 7.459, 11.683], [3.866, 1.601, 14.353], [2.124, 0.693, 12.561], [0.596, 0.721, 8.698], [7.556, 0.181, 16.144], [6.118, 6.663, 15.152], [3.448, 6.298, 5.837], [4.139, 8.991, 5.547], [7.067, 9.005, 11.541], [3.378, 0.526, 11.571], [7.117, 2.451, 10.725], [2.056, 1.378, 9.016], [5.418, 8.675, 17.001], [9.221, 8.454, 10.057], [0.435, 8.81, 14.833], [6.593, 6.795, 10.226], [2.445, 7.493, 12.315], [10.056, 4.441, 10.639], [4.506, 1.685, 11.847], [1.498, 8.148, 5.417], [10.365, 4.466, 9.005], [7.5, 6.507, 14.361], [6.758, 9.815, 5.786], [2.825, 8.132, 7.628], [6.065, 3.311, 9.87], [8.307, 6.558, 8.298], [2.994, 7.885, 6.02], [3.845, 8.021, 10.029], [2.875, 0.492, 10.065], [4.63, 3.335, 12.279], [8.932, 0.849, 6.837], [9.374, 9.027, 12.72], [9.318, 9.075, 5.519], [3.603, 5.219, 7.098], [0.397, 2.699, 7.089], [4.455, 2.186, 7.484], [5.073, 0.924, 6.647], [5.022, 4.033, 10.892], [0.73, 5.083, 11.434], [5.297, 2.321, 8.883], [10.45, 8.149, 7.627], [1.056, 3.74, 8.198], [5.048, 7.343, 12.254], [9.045, 8.014, 8.456], [8.076, 9.159, 7.878], [2.167, 5.558, 23.377], [0.416, 4.284, 17.815], [9.163, 5.558, 23.374], [7.418, 3.201, 14.828], [3.612, 8.853, 14.986], [3.816, 5.785, 19.253], [2.112, 9.63, 19.835], [9.269, 3.044, 17.824], [9.156, 2.748, 23.433], [2.162, 0.307, 23.383], [0.414, 1.599, 23.011], [0.418, 0.346, 21.428], [0.516, 5.635, 19.349], [9.169, 9.437, 21.914], [9.168, 0.309, 23.385], [0.413, 3.072, 21.625], [3.915, 6.848, 23.009], [3.819, 1.763, 17.276], [5.59, 4.458, 19.709], [5.664, 7.997, 23.436], [7.297, 5.59, 19.319], [5.66, 0.307, 23.37], [2.119, 3.054, 17.921], [7.422, 0.34, 21.427], [2.166, 4.185, 21.906], [9.541, 3.345, 15.611], [3.872, 4.325, 17.796], [2.18, 4.365, 19.67], [3.987, 0.139, 15.966], [3.197, 6.112, 14.673], [9.16, 4.183, 21.908], [7.401, 5.594, 21.427], [1.909, 8.326, 18.326], [3.814, 0.534, 19.263], [6.129, 0.272, 15.282], [5.658, 4.187, 21.91], [2.167, 2.75, 23.434], [0.415, 9.661, 17.714], [2.165, 8.0, 23.435], [0.183, 7.163, 18.179], [9.157, 4.789, 19.707], [0.436, 1.748, 17.366], [7.419, 8.318, 21.624], [7.986, 5.001, 14.554], [5.66, 5.555, 23.388], [9.416, 9.592, 19.831], [3.903, 0.338, 21.422], [9.344, 1.952, 19.382], [5.666, 9.429, 21.906], [5.657, 2.748, 23.434], [3.276, 9.819, 17.654], [3.916, 8.314, 21.616], [2.006, 0.466, 15.298], [3.91, 1.598, 23.003], [5.527, 3.156, 17.938], [3.912, 3.062, 21.609], [5.448, 1.659, 19.18], [7.414, 6.847, 23.011], [0.418, 8.318, 21.614], [0.419, 5.595, 21.422], [7.407, 3.068, 21.615], [0.233, 0.518, 19.337], [0.418, 6.851, 23.005], [2.166, 9.436, 21.908], [3.919, 5.591, 21.425], [4.336, 7.198, 15.781], [2.155, 1.669, 19.394], [8.542, 7.639, 14.898], [7.41, 1.601, 23.005], [9.17, 7.998, 23.437], [7.811, 7.375, 18.521], [7.854, 1.75, 16.523], [7.648, 9.704, 17.433], [0.63, 3.762, 15.015], [3.945, 4.036, 14.939], [5.817, 3.238, 13.371], [5.55, 6.893, 18.996], [5.796, 1.154, 13.424], [0.639, 5.169, 14.206], [8.854, 10.226, 15.17], [2.189, 6.906, 19.766], [7.446, 6.711, 12.762], [0.305, 0.141, 16.087], [5.545, 9.459, 19.569], [1.036, 2.477, 13.871], [2.071, 5.462, 12.689], [9.285, 8.588, 18.184], [7.9, 1.857, 13.181], [3.293, 6.975, 17.515], [6.303, 8.487, 18.391], [2.032, 7.98, 14.153]]}, "run_times": ["melt and quench of 2 cells with the learned potential PET-MAD, 64 runs (163 atoms): 3,228 to 6,364 s each on 4 vCPUs (AMD EPYC, Intel Xeon).", "r²SCAN relaxation, 128 runs (163 atoms): 107 to 753 s each on 16 vCPUs (AMD EPYC, Intel Xeon).", "HSE06 single point, 4 runs (163 atoms): 547 to 902 s each on 16 vCPUs (AMD EPYC, Intel Xeon)."]}